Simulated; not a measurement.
{"what": "The passage of one Zr atom through monolayer 1T-PtS₂ with two S vacancies, one in each face and as close as they can be.", "series": ["Metals through monolayer 1T-PtS₂ with two S vacancies, one in each face and as close as they can be (the metal changes)", "Zr through openings in monolayer 1T-PtS₂ (the opening changes)", "Zr through sheets with two chalcogen vacancies, one in each face and as close as they can be (the sheet changes)"], "method": "Plane-wave PAW DFT in our DFT code, with a smooth cutoff about 570 eV, Gaussian smearing of 0.01 eV, a dipole correction and a search for lower electronic states at each minimum and top. Structures, and every value that names no other method, are from r²SCAN+rVV10 on Γ alone, at its own lattice constant. The values of HSE06+rVV10, rev-vdW-DF2, RPBE are single points at those structures, and not their own minima or saddles. HSE06's rVV10 has our DFT code's own fitted damping. RPBE has no dispersion. Each value under energies includes the change that r²SCAN+rVV10 gave on a Γ-centred 3×3 k-mesh. The periodic cell is neutral, with one guest, and the sheet free-standing, with no substrate, metal film or field. Energies are static, with no zero-point or thermal terms, and with collinear spin and no spin–orbit coupling.", "search": "The learned potential PET-MAD-S 1.6 proposed the structures: it dropped the atom on up to ten spots of each face (or of one, where they're alike) and put it at 16 random places in the sheet, all within 3.3 Å of the defect's middle, and relaxed 13 ways through, of which 2 had their minima relaxed in DFT. The minima and tops given here were then relaxed in r²SCAN+rVV10, with every atom free and the cell fixed, the tops by a climbing elastic band. The atom was also dropped into the widest channel, and straight over the potential's best landing, in r²SCAN+rVV10 itself. The path is the lowest over all those hops, which may be joined through copies by symmetry. Hops that looked far lower than the highest weren't climbed. No path was tried on which the atom stays behind in place of one of the sheet's, so a lower route may exist. The landings and the path were chosen on the coarser k-mesh. In choosing the deepest minimum, one more within 0.15 eV of the lowest was also compared on the finer one.", "lab_check": "The barriers are unchecked, as we found no measured one for a metal's passage through a known opening. Against related measurements, mostly on supported sheets or bulk crystals, r²SCAN+rVV10 missed two of our marks. Taking a top under the free atom's energy plus 0.3 eV as passable, it gave 4 of 5 reported outcomes (3 of them inferred with DFT's help), but not the only one that was blocked, Au at bilayer silica. For K on graphene it gave a binding 46% (0.46 eV) stronger, and a height just over 7% lower, than those on graphite, against marks of 25% and 7%. It met our marks on 6 bond lengths in graphene's holes (1.2% off on average; 4 are EXAFS fits of N-doped carbon powders) and on adatoms' sites and magnetism (5 of 6 right, but not Co's site).", "known_errors": "The search can miss a lower path or minimum. A second one, with other random starts and twice the effort, moved 5 of 58 random cases' barriers by over 0.1 eV: one down by 0.4 eV (53%), and four up by 8 to 14%. Another learned potential led DFT to a barrier over 0.1 eV lower in 2 of 27 (by 4 to 5%), and to such a deeper minimum in 1 of 28 (by 7% of its binding). Cells about twice as large moved 10 barriers by 0.05 eV on average (1.5% of their mean, but 45% of the smallest), and their binding energies by up to 7%, though the cases that depend most on the k-mesh weren't among them. In 4 cases VASP, on the same structures, differed by up to 0.02 eV in the barrier (at most 8%) and up to 0.13 eV in the binding energy (29% of that one).", "definitions": "A minimum counts if the guest has pulled none of the sheet's atoms from its place and lies within 4.1 Å of the defect's axis, or else only where no other was found. A landing is the lowest such one that an atom dropped from that side relaxed into, which can lie within the sheet, or at which the proposed paths stopped at over 1.8 Å from the middle on that side, if the way from there has the same top. A barrier is the path's top over that landing, so it leaves out the energy to get away again afterwards. The binding energy is the free atom's and the empty sheet's, less that of the deepest minimum that counts, which needn't lie on the path. A height is over the sheet's middle plane, as that lies about the atom. The solid metal is hcp Zr.", "doubts": ["Some of these results are doubtful; see the notes after them."], "empty_sheet": {"cell": "Pt16S30", "unstrained_lattice_constant_A": 3.524, "faces_are_alike": true, "widest_straight_channel_radius_to_the_nuclei_A": 1.9, "cell_moment_muB": {"r²SCAN+rVV10": 0.0, "HSE06+rVV10": 0.0, "rev-vdW-DF2": 0.0, "RPBE": 0.0}, "highest_filled_and_lowest_empty_level_from_the_upper_vacuum_eV": {"r²SCAN+rVV10": [-6.14, -5.29], "HSE06+rVV10": [-6.33, -5.17]}, "about": "This is the lowest form that was found from starts near the plain cut. One whose atoms have hopped to other sites could be lower.", "largest_move_as_the_opening_relaxed_A": 0.17}, "free_atom_moment_muB": {"r²SCAN+rVV10": 4.0, "HSE06+rVV10": 4.0, "rev-vdW-DF2": 2.0, "RPBE": 2.0}, "outcome": "A trap lies on the path, out of which the atom has to climb about 2.4 eV in r²SCAN+rVV10, more than the barrier from above. In r²SCAN+rVV10 the opening holds the atom 1.9 eV more tightly than the perfect sheet does, so getting away costs more than passing.", "energies": {"barrier_from_above_eV": {"r²SCAN+rVV10": 0.16, "HSE06+rVV10": 0.19, "rev-vdW-DF2": 0.12, "RPBE": 0.09}, "binding_energy_eV": {"r²SCAN+rVV10": 7.4, "HSE06+rVV10": 7.79, "rev-vdW-DF2": 7.37, "RPBE": 6.34}, "top_over_the_free_atom_eV": {"r²SCAN+rVV10": -7.24, "HSE06+rVV10": -7.6, "rev-vdW-DF2": -7.25, "RPBE": -6.25}, "deepest_minimum_over_the_solid_metal_eV": {"r²SCAN+rVV10": -1.45}, "top_over_the_solid_metal_eV": {"r²SCAN+rVV10": -1.29}, "deepest_minimum_over_an_adatom_on_the_perfect_sheet_eV": {"r²SCAN+rVV10": -1.93, "HSE06+rVV10": -1.93, "rev-vdW-DF2": -1.65, "RPBE": -1.52}, "top_over_an_adatom_on_the_perfect_sheet_eV": {"r²SCAN+rVV10": -1.77, "HSE06+rVV10": -1.75, "rev-vdW-DF2": -1.53, "RPBE": -1.43}}, "agreement": {"barrier_from_above": "The 4 functionals span 0.10 eV (62% of r²SCAN+rVV10's value), and agree on the sign.", "binding_energy": "The 4 functionals span 1.45 eV (20% of r²SCAN+rVV10's value), and agree on the sign.", "top_over_the_free_atom": "The 4 functionals span 1.35 eV (19% of r²SCAN+rVV10's value), and agree on the sign."}, "landing_from_above": {"height_A": 1.41, "nearest_neighbours_A": {"Pt": [2.48, 2.48, 2.49]}, "guest_hirshfeld_moment_muB": 0.0, "guest_bader_charge_e": 1.74, "largest_move_of_a_sheet_atom_A": 0.3, "cell_moment_muB": {"r²SCAN+rVV10": 0.0, "HSE06+rVV10": 0.0, "rev-vdW-DF2": 0.0, "RPBE": 0.0}, "highest_filled_and_lowest_empty_level_from_the_upper_vacuum_eV": {"r²SCAN+rVV10": [-5.68, -4.43], "HSE06+rVV10": [-5.96, -4.24]}}, "top_of_the_path": {"height_A": 1.41, "nearest_neighbours_A": {"Pt": [2.44, 2.49, 2.61], "S": [2.92]}, "guest_hirshfeld_moment_muB": 0.0, "guest_bader_charge_e": 1.81, "largest_move_of_a_sheet_atom_A": 0.4, "cell_moment_muB": {"r²SCAN+rVV10": 0.0, "HSE06+rVV10": 0.0, "rev-vdW-DF2": 0.0, "RPBE": 0.0}, "highest_filled_and_lowest_empty_level_from_the_upper_vacuum_eV": {"r²SCAN+rVV10": [-5.59, -4.81], "HSE06+rVV10": [-5.95, -4.67]}, "energy_of_bending_the_sheet_alone_eV": 1.53}, "lower_minimum_with_an_atom_of_the_sheet_out_of_its_place": {"under_the_deepest_that_counts_eV": 2.11, "height_A": 0.03, "from_the_axis_A": 2.09, "nearest_neighbours_A": {"S": [2.43, 2.52, 2.53, 2.57], "Pt": [2.55, 3.25, 3.3]}, "sheet_bonds_opened": ["Pt–S from 2.41 to 5.06 Å", "Pt–S from 2.41 to 3.69 Å", "Pt–S from 2.35 to 3.49 Å", "Pt–S from 2.35 to 3.47 Å"], "sheet_bonds_made": ["Pt–Pt from 3.18 to 2.55 Å", "Pt–Pt from 3.39 to 2.56 Å"]}, "path": {"about": "From above to below, in r²SCAN+rVV10, without the finer mesh. Energies count from the landing from above, and the images' include the smearing's entropy.", "steps": [{"minimum_eV": 0.0, "height_A": 1.41, "nearest_neighbours_A": {"Pt": [2.48, 2.48, 2.49]}}, {"hop": "climbed", "top_eV": 0.29, "images_height_A": [1.41, 1.41, 1.28, 1.11, 1.06, 0.91, 0.61, 0.25, 0.03], "images_eV": [0.0, 0.29, -0.16, -0.25, -0.34, -1.08, -1.69, -2.0, -2.11], "images_cell_moment_muB": [0, 0, 0, 0, 0, 0, 0, 0, 0]}, {"minimum_eV": -2.11, "height_A": 0.03, "nearest_neighbours_A": {"S": [2.43, 2.52, 2.53, 2.57], "Pt": [2.55, 3.25, 3.3]}}, {"hop": "climbed", "top_eV": 0.14, "images_height_A": [0.03, 0.38, 0.52, 0.69, 0.75, 0.67, 0.13, -0.12, -0.03], "images_eV": [-2.11, -1.75, -1.04, -0.34, 0.14, -0.23, -0.33, -1.36, -2.11], "images_cell_moment_muB": [0, 0, 0, 0, 0, 0, 0, 0, 0]}, {"minimum_eV": -2.11, "height_A": -0.03, "nearest_neighbours_A": {"S": [2.43, 2.52, 2.53, 2.57], "Pt": [2.55, 3.25, 3.3]}}, {"hop": "a copy of another by symmetry", "top_eV": 0.29, "images_height_A": [-0.03, -0.25, -0.61, -0.91, -1.06, -1.11, -1.28, -1.41, -1.41], "images_eV": [-2.11, -2.0, -1.69, -1.08, -0.34, -0.25, -0.16, 0.29, 0.0], "images_cell_moment_muB": [0, 0, 0, 0, 0, 0, 0, 0, 0]}, {"minimum_eV": 0.0, "height_A": -1.41, "nearest_neighbours_A": {"Pt": [2.48, 2.48, 2.49]}}], "crosses_this_far_from_the_axis_A": 2.1, "higher_paths_tops_eV": [0.36]}, "structures": {"about": "Cartesian positions in Å, from r²SCAN+rVV10, of the guest and of 24 of the sheet's atoms about its way.", "cell": [[14.094, 0.0, 0.0], [-7.047, 12.206, 0.0], [0.0, 0.0, 16.0]], "empty": ["Pt -0.80 1.38 0.00", "Pt -2.62 4.54 0.00", "S -0.84 3.47 1.19", "S -2.58 2.47 -1.19", "Pt 2.62 -4.54 0.00", "Pt 0.80 -1.38 0.00", "S 2.58 -2.47 1.19", "S 0.84 -3.47 -1.19", "Pt 2.59 1.50 -0.08", "S 4.33 0.50 1.22", "S 2.55 -0.49 -1.29", "Pt 0.87 4.53 -0.05", "S 2.60 3.50 1.22", "S 0.85 2.45 -1.29", "S -0.89 5.57 -1.29", "Pt 4.35 -1.51 -0.05", "S 4.42 2.55 -1.22", "Pt -4.35 1.51 0.05", "S -2.55 0.49 1.29", "S -4.33 -0.50 -1.22", "Pt -0.87 -4.53 0.05", "Pt -2.59 -1.50 0.08", "S -0.85 -2.45 1.29", "S -2.60 -3.50 -1.22"], "landing_from_above": ["Zr 0.96 0.56 1.41", "Pt -0.91 1.45 0.06", "Pt -2.64 4.57 0.00", "S -0.88 3.53 1.22", "S -2.80 2.61 -1.34", "Pt 2.63 -4.57 0.01", "Pt 0.80 -1.52 0.06", "S 2.62 -2.53 1.22", "S 0.86 -3.73 -1.34", "Pt 2.69 1.55 -0.09", "S 4.38 0.51 1.23", "S 2.54 -0.51 -1.24", "Pt 0.87 4.55 -0.03", "S 2.63 3.53 1.23", "S 0.83 2.45 -1.24", "S -0.89 5.58 -1.27", "Pt 4.37 -1.52 -0.03", "S 4.63 2.67 -1.38", "Pt -4.40 1.53 0.05", "S -2.63 0.50 1.31", "S -4.34 -0.50 -1.21", "Pt -0.88 -4.57 0.05", "Pt -2.60 -1.50 0.09", "S -0.88 -2.53 1.31", "S -2.60 -3.51 -1.21"], "top_of_the_path": ["Zr 0.79 1.02 1.36", "Pt -0.96 1.21 -0.33", "Pt -2.63 4.53 0.05", "S -0.77 3.49 1.32", "S -2.78 2.62 -1.35", "Pt 2.64 -4.55 0.07", "Pt 0.78 -1.34 0.23", "S 2.57 -2.50 1.26", "S 0.88 -3.67 -1.27", "Pt 2.72 1.58 -0.11", "S 4.39 0.55 1.23", "S 2.51 -0.50 -1.16", "Pt 0.88 4.51 -0.06", "S 2.64 3.54 1.22", "S 0.88 2.44 -1.36", "S -0.90 5.55 -1.24", "Pt 4.36 -1.52 0.02", "S 4.66 2.69 -1.40", "Pt -4.42 1.53 -0.01", "S -2.59 0.50 1.15", "S -4.39 -0.51 -1.26", "Pt -0.87 -4.53 0.08", "Pt -2.66 -1.52 0.05", "S -0.93 -2.47 1.34", "S -2.60 -3.53 -1.22"]}, "notes_on_the_results": {"doubts": ["The finer k-mesh moved r²SCAN+rVV10's barrier from 0.29 to 0.16 eV, so it probably depends on the cell's size too."]}, "run_times": ["relaxation with r²SCAN+rVV10 in our DFT code (3 atoms): 8 s on 8 vCPUs (AMD EPYC).", "starting structures, relaxed by the learned potential PET-MAD-S 1.6 (46 atoms): 41 s on 4 vCPUs (AMD EPYC).", "r²SCAN+rVV10 relaxations in our DFT code, with searches for lower electronic states, 24 runs (46 to 47 atoms): 76 to 672 s each on 16 vCPUs (AMD EPYC, Intel Xeon).", "a search for resting places and paths, by the learned potential PET-MAD-S 1.6 (47 atoms): 1,190 s on 8 vCPUs (AMD EPYC).", "r²SCAN+rVV10 climbing elastic band in our DFT code, with a search for lower electronic states at its top, 4 runs (47 atoms): 534 to 1,776 s each on 16 vCPUs (AMD EPYC, Intel Xeon).", "single points in our DFT code, with searches for lower electronic states, by r²SCAN+rVV10, rev-vdW-DF2, RPBE, 5 runs (1 to 47 atoms): 162 to 957 s each on 16 vCPUs (AMD EPYC, AMD EPYC 9755, Intel Xeon).", "HSE06+rVV10 single point in our DFT code, started from r²SCAN+rVV10's, with searches for lower electronic states, 2 runs (47 atoms): 29 to 31 s each on one H100.", "single points in our DFT code, with searches for lower electronic states, by r²SCAN+rVV10 (46 atoms): 341 s on 16 vCPUs (Intel Xeon).", "HSE06+rVV10 single point in our DFT code, started from r²SCAN+rVV10's, with searches for lower electronic states, 2 runs (1 to 46 atoms): 23 to 42 s each on one H200.", "r²SCAN+rVV10 single points of the free atom in our DFT code, from 2 starts of its spin, with searches for lower electronic states (1 atoms): 319 s on 8 vCPUs (Intel Xeon).", "rev-vdW-DF2 single points of the free atom in our DFT code, from 2 starts of its spin, with searches for lower electronic states (1 atoms): 199 s on 8 vCPUs (AMD EPYC).", "RPBE single points of the free atom in our DFT code, from 2 starts of its spin, with searches for lower electronic states (1 atoms): 49 s on 8 vCPUs (AMD EPYC).", "HSE06+rVV10 single points of the free atom in our DFT code, from 2 starts of its spin, with searches for lower electronic states (1 atoms): 359 s on 8 vCPUs (AMD EPYC).", "r²SCAN+rVV10 relaxation of the solid metal in our DFT code (2 atoms): 12 s on 8 vCPUs (AMD EPYC)."]}